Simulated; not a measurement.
{"formula": "SrZnOTe", "space_group": "Pnma", "property": "Bader charges", "method": {"name": "r²SCAN, with Bader's analysis of the density", "program": "our DFT code", "known_error": "In our tests on over 100 crystals, our DFT code's and VASP's mean charges of an element differed by 0.01 e in the median, and by about 0.3 e at most, in perchlorates, where our DFT code's match a calculation with all the electrons."}, "notes": ["A Bader charge is not an oxidation state: in a salt it's usually smaller, and in an alloy it also counts how the atoms share the space.", "Our own script averages the atoms' charges, and gives any maximum of the density on a bond between two like atoms of a non-metal or metalloid to those atoms.", "The values leave out spin–orbit coupling.", "The remaining notes are on the crystal's structure and ground state.", "The gap of an oxide of Zn, Cd, In or tetravalent Sn in r²SCAN is often half the real one.", "With spin–orbit coupling a gap in r²SCAN is usually too narrow, so it needn't be nearer the real one than the gap without."], "caution": "The crystal's structure or ground state is in some doubt; see the notes after the results.", "structure": {"cell": {"a": 6.432, "b": 4.286, "c": 13.772}, "sites": [["Sr", "4c", 0.2323, 0.25, 0.1108], ["Zn", "4c", 0.1388, 0.25, 0.802], ["O", "4c", 0.3312, 0.25, 0.6924], ["Te", "4c", 0.2353, 0.25, 0.4075]], "relaxed_in": "r²SCAN", "starting_structure": "a calculated one from the Open Quantum Materials Database"}, "values": {"mean_charges_e": {"Sr": 1.54, "Zn": 0.96, "O": -1.36, "Te": -1.14}, "mean_basin_volumes_Å3": {"Sr": 19.2, "Zn": 14.0, "O": 16.3, "Te": 45.4}}, "ground_state": {"method": "r²SCAN", "program": "our DFT code", "energy_above_hull_meV_per_atom": 47, "magnetic_order": "none"}, "notes_on_the_results": {"notes": ["The remaining notes are on the crystal's structure and ground state.", "Another structure of this formula, one from OQMD in space group P6_3mc, lies 34 meV per atom below the crystal."]}, "run_times": {"this_property": ["Our DFT code, r²SCAN single point with Bader charges (16 atoms, 96 k-points): 35 s on 4 vCPUs (AMD EPYC)."]}}